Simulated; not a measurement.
{"step": "SiHF3* → SiF3* + H*", "face": "NiSi(010)", "about": "Part of a network of reactions for the thermal atomic layer deposition of NiSi on itself. The slab was cut from the crystal at rev-vdW-DF2's lattice (a = 5.156, b = 3.364, c = 5.600 Å), and is 6.7 Å thick, with its lowest 40% of atoms held and Ni and Si outermost. In rev-vdW-DF2 its surface energy is 16% above that of the lowest face that was tried, (111), at chemical potentials midway between those of the film's equilibria with its two neighbouring solids. In rev-vdW-DF2's tests of this slab with Cl, CO and an adatom, a finer k-mesh than the energies' moved an energy of adsorption by up to 0.01 eV (0.9%), a wider cell (where the site was the same) by 0.05 eV (3.9%), and more held layers by 0.03 eV (2.3%), where the percentages are of those energies' mean size. Large adsorbates in the wide cell also shift the top atoms sideways, by up to 0.5 Å, which those tests don't cover. ", "method": "Plane-wave PAW DFT in our DFT code. rev-vdW-DF2 made the structures and vibrations, from starts that learned potentials proposed, and r²SCAN+rVV10, optB88-vdW and RPBE are single points on those structures. optB88-vdW is close kin to rev-vdW-DF2, so their agreement shows little, and RPBE has no dispersion, so it binds large fragments too weakly. A star marks what is adsorbed. Each fragment is alone in its cell on a clean face, where a film that grows is crowded and rough. Energies are electronic, with no zero-point energy unless they say so. The slab is Ni40Si40, with its lowest 32 atoms held, in a cell of 1.16 nm² by 22.5 Å, with a dipole correction. Its k-mesh is 2×2 shifted for structures and 3×3 shifted for energies, which are extrapolated from a Gaussian smearing of 0.2 eV. Each energy had a search for lower electronic states. rev-vdW-DF2's also tested for a magnet, and the other methods have spin only where it found one. Wavenumbers are with the slab held still, so by the reduced mass the stretch of a bond to one of its atoms is too low, by up to about half where that atom is much the lighter. Reactants and products are each at their lowest found, and apart, from runs that aren't among those timed here. For a metal complex that any cycle doses, a whole silane, H2, O2, O3 and N2O, that is only among the forms in which it lands from the gas. Free molecules and solids were relaxed in rev-vdW-DF2 too, in cells and meshes of their own, and each method has one cutoff for them and the slab. Atoms count as bonded within 1.22 times the sum of their covalent radii plus 0.1 Å, and hollows of different stacking aren't told apart.", "search": "The learned potential PET-MAD began 18 scans and 40 guesses with the bonds half made, and refined the lowest, which it also tried at 24 other places. Another learned potential climbed from 32 copies of the lowest tops. DFT tried 2 of the lowest paths, and a lower one may exist. Moves between sites and conformers are taken to be faster than the step. One calculator jumped between all these structures, which is the likely cause of any warning on its trajectory's energy.", "known_errors": ["Against 15 barriers of small molecules on Ru, Rh, Ir and NiAl, derived from measurements (three are those of functionals that match molecular beams, one of them RPBE), the mean absolute error was 0.41 eV (46% of the mean size) in rev-vdW-DF2, 0.50 (55%) in r²SCAN+rVV10, 0.35 (39%) in optB88-vdW and 0.16 (18%) in RPBE. On average rev-vdW-DF2 put the 7 from the gas 0.56 eV (77%) too low, the 5 splittings on the surface 0.29 eV (31%) too low and the 3 recombinations 0.28 eV (22%) too high. In rev-vdW-DF2, 29 differences between them of over 0.2 eV (0.87 on average) were 58% off, and 86% had the right sign. So rev-vdW-DF2 missed our pass mark (0.2 eV and 25%, with differences under 50% off and 85% right in sign). RPBE met it. Trends between faces are barely tested. No measured case had a halogen, a precursor or a large ligand, or was on Mo or a silicide.", "A random 162 steps were searched again on PET-MAD alone, about three times as hard and from another seed. In rev-vdW-DF2 its top was over 0.1 eV lower (about 14% of a typical barrier) in 24, and that much higher in 11. Only 10 of the lower ones were converged saddles that lead to the products, and those were at most 0.5 eV lower.", "As a test of the program alone, VASP made r²SCAN+rVV10 single points on the same structures for 1099 steps of smaller fragments without spin. Its barriers differed from our DFT code's by a mean 0.004 eV (0.6% of their mean size), and by at most 0.03."], "outcome": "The top is a saddle that was converged on DFT's forces, with a negative curvature along its mode. DFT relaxations from its two sides gave the structures before and after it. Those could stop at 0.05 eV/Å, so either may be a shelf and no true minimum.", "top_above_the_reactants_eV": {"rev-vdW-DF2": 0.01, "r²SCAN+rVV10": 0.03, "optB88-vdW": 0.02, "RPBE": 0.01, "range": "0.02 eV, of values near zero (0.02 eV without RPBE)"}, "top_above_the_free_molecule_eV": {"rev-vdW-DF2": -0.4, "r²SCAN+rVV10": -0.56, "optB88-vdW": -0.37, "RPBE": 0.19, "range": "0.75 eV, 197% of their mean size (0.19 eV without RPBE)", "signs": "differ, but only by RPBE's"}, "reaction_energy_eV": {"rev-vdW-DF2": -0.66, "r²SCAN+rVV10": -0.8, "optB88-vdW": -0.71, "RPBE": -0.7, "range": "0.14 eV, 20% of their mean size (0.14 eV without RPBE)", "signs": "agree"}, "rates": {"about": "By transition-state theory, at kT/h over the highest in free energy of the top and the two sides, with no tunnelling, diffusion or count of equivalent paths. Where two fragments meet, a constant is per site, and is to be multiplied by both coverages. The adsorbate's atoms vibrate harmonically on a rigid slab, with imaginary modes and those under 50 cm⁻¹ raised to that, which understates the entropy of what is loosely bound.", "°C": [200, 300, 400], "forward": {"rev-vdW-DF2_zero_point_change_to_the_top_eV": -0.04, "rev-vdW-DF2_prefactor_over_the_top_at_300_°C_per_s": "7.1e+12", "log10_rate_constant_per_s": {"rev-vdW-DF2": [13.0, 13.1, 13.1], "r²SCAN+rVV10": [12.9, 12.9, 12.9], "optB88-vdW": [13.0, 13.0, 13.0], "RPBE": [13.0, 13.1, 13.1], "range": [0.1, 0.2, 0.2], "range_without_RPBE": [0.1, 0.2, 0.2]}}, "backward": {"rev-vdW-DF2_zero_point_change_to_the_top_eV": -0.04, "rev-vdW-DF2_prefactor_over_the_top_at_300_°C_per_s": "5.7e+12", "log10_rate_constant_per_s": {"rev-vdW-DF2": [5.9, 7.2, 8.1], "r²SCAN+rVV10": [4.3, 5.8, 6.8], "optB88-vdW": [5.4, 6.7, 7.7], "RPBE": [5.5, 6.9, 7.9], "range": [1.6, 1.4, 1.3], "range_without_RPBE": [1.6, 1.4, 1.3]}}, "from_the_gas": {"about": "Of an ideal gas that is trapped at every collision, and then either leaves or takes this step, on 15 sites a nm².", "collisions_per_site_and_s_at_10_Pa": [8700.0, 7900.0, 7300.0], "log10_chance_per_collision": {"rev-vdW-DF2": [0.0, -0.1, -0.3], "r²SCAN+rVV10": [0.0, 0.0, 0.0], "optB88-vdW": [-0.1, -0.2, -0.4], "RPBE": [-5.3, -4.8, -4.4], "range": [5.3, 4.8, 4.4], "range_without_RPBE": [0.1, 0.2, 0.4]}}}, "in_rev-vdW-DF2": {"apart": {"SiHF3*": "Si to 1 Ni; H to 1 Ni", "SiF3*": "Si to 1 Si", "H*": "H to 1 Si"}, "along_the_path": {"before": {"eV_against_the_top_on_the_structures_mesh": -0.01, "parting_Si2–H3_Å": 1.8, "bonded": "Si to 1 Ni; H to 1 Ni"}, "top": {"eV_against_the_top_on_the_structures_mesh": 0.0, "parting_Si2–H3_Å": 1.94, "bonded": "Si to 1 Ni; H to 1 Ni"}, "after": {"eV_against_the_top_on_the_structures_mesh": -0.08, "parting_Si2–H3_Å": 2.46, "bonded": "Si to 1 Ni; H to 2 Ni"}}, "at_the_top": {"bonds_to_the_slab_Å": {"Si2–Ni(s)": [2.23], "H3–Ni(s)": [1.53]}, "own_bonds_Å": {"F1–Si2": 1.6, "Si2–F4": 1.62, "Si2–F5": 1.6}, "bader_charge_e": -0.14, "bader_charges_e": {"F1": -0.85, "Si2": 2.64, "H3": -0.21, "F4": -0.86, "F5": -0.85}, "work_function_eV": {"clean": 5.01, "with_it": 5.59}, "d_band_centre_of_the_bonded_atoms_when_clean_eV": -1.77, "largest_move_of_a_slab_atom_Å": 0.26, "wavenumbers_cm-1": "150i 34 43 52 159 167 188 298 312 424 631 768 846 880 1736", "structure_Å": "F1 0.00 0.00 3.21; Si2 -0.78 -1.09 2.34; H3 -1.43 0.35 1.21; F4 0.07 -2.44 2.60; F5 -2.17 -1.35 3.10; Ni(s) -0.93 -0.65 0.16"}}, "notes": ["In RPBE the reactant lies above the free molecule at this structure, so that method's rates here mean little."], "run_times": ["a search for a fragment's poses with the learned potential PET-MAD (85 atoms): 1,249 s on 16 vCPUs (Intel Xeon).", "a search for a step's saddles with the learned potential PET-MAD (85 atoms): 2,631 s on 16 vCPUs (Intel Xeon).", "rev-vdW-DF2 search for a saddle and its ends in our DFT code, with the learned potential PET-MAD choosing the steps, 2 runs (85 atoms): 319 to 406 s each on 16 vCPUs (AMD EPYC).", "rev-vdW-DF2 relaxation of a slab in our DFT code (80 atoms): 40 s on 16 vCPUs (Intel Xeon).", "rev-vdW-DF2 single point on a slab in our DFT code, with a search for lower electronic states, 3 runs (80 to 85 atoms): 25 to 288 s each on 16 vCPUs (AMD EPYC, Intel Xeon).", "r²SCAN+rVV10 single point on a slab in our DFT code, with a search for lower electronic states, 2 runs (80 to 85 atoms): 180 to 243 s each on 16 vCPUs (AMD EPYC, Intel Xeon).", "optB88-vdW single point on a slab in our DFT code, with a search for lower electronic states, 2 runs (80 to 85 atoms): 48 to 154 s each on 16 vCPUs (Intel Xeon).", "RPBE single point on a slab in our DFT code, with a search for lower electronic states, 2 runs (80 to 85 atoms): 28 to 59 s each on 16 vCPUs (AMD EPYC, Intel Xeon).", "searches for saddles and their ends with a learned potential, and not DFT (85 atoms): 11 s on one shared H100.", "rev-vdW-DF2 force constants of an adsorbate by finite differences in our DFT code (85 atoms): 310 s on 16 vCPUs (AMD EPYC)."]}